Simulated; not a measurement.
{"formula": "CsOsF6", "space_group": "R-3m", "property": "relaxed structure and formation energy", "method": {"name": "r²SCAN", "program": "dft", "known_error": "On oxides and halides in our tests, it missed measured formation enthalpies by 0.07 eV per atom and volumes by 1% on average. Its competing phases and elements may have used any of our builds. Put on one zero, their energies agreed within 0.13 meV per atom in nine of ten, but about one magnetic run in fifty ended in another state."}, "notes": ["A learned potential took the relaxation's first steps, and DFT finished it. No distortion of lower symmetry was looked for, except any that an order of spins or orbitals brings, so the crystal may be unstable against one.", "The values with spin–orbit coupling rest on a further run, with no atom moved and the spins started along c. All the others leave it out.", "The hull is built from a list of measured and predicted phases of these elements, in the same method. Most of those were relaxed by a learned potential and then loosely by DFT, which in a few left the potential's cell as it was.", "In our tests the cohesive energies of 22 transition metals missed by 0.4 eV per atom on average, and a compound carries its elements' errors in proportion.", "The formation energy is relative to bcc Cs, hcp Os and F₂ molecules.", "Its gap is called direct or indirect in the zone of the magnetic cell, which is twice as large as the crystal's primitive cell and folds its bands.", "With spin–orbit coupling a gap in r²SCAN is usually too narrow, so it needn't be nearer the real one than the gap without.", "The magnetic orders were compared without spin–orbit coupling, which is strong on Os, and can change which is lowest.", "r²SCAN can choose the wrong magnetic order, or give one to a crystal that really has none."], "caution": "Some of these results are doubtful; see the notes after them.", "structure": {"cell": {"a": 8.017, "c": 8.016}, "sites": [["Cs", "3a", 0, 0, 0], ["Os", "3b", 0, 0, 0.5], ["F", "18h", 0.11, 0.89, 0.6388]], "relaxed_in": "r²SCAN", "before_relaxation": {"source": "a calculated one from the Alexandria database", "space_group": "R-3m", "cell": {"a": 8.154, "c": 8.17}, "sites": [["Cs", "3a", 0, 0, 0], ["Os", "3b", 0, 0, 0.5], ["F", "18h", 0.1098, 0.8902, 0.638]]}}, "values": {"formation_energy_eV_per_atom": -2.427, "energy_above_hull_meV_per_atom": 0, "cohesive_energy_eV_per_atom": 4.19, "band_gap_eV": 2.29, "gap_is_direct": true, "least_direct_gap_eV": 2.29, "density_g_per_cm3": 4.88, "volume_Å3_per_atom": 18.59, "magnetic_order": "antiferromagnetic", "kind_of_order_is_decided_in_this_method": true, "net_moment_μB_per_formula_unit": 0.0, "formation_energy_with_spin_orbit_eV_per_atom": -2.428, "band_gap_with_spin_orbit_eV": 1.84, "dimensions_of_bonding": 3, "is_polar": false, "nearest_neighbours_Å": {"Os–F": 1.89, "Cs–F": 3.11}, "neighbours": {"Cs": "12 F (6 at 3.11 and 6 at 3.27 Å)", "Os": "6 F at 1.89 Å [OsF₆ octahedron]", "F": "1 Os at 1.89 Å and 2 Cs at 3.11 and 3.27 Å"}, "lowest_mixture_of_other_formulas": [{"formula": "Cs2OsF6", "space_group": "P-3m1", "share_of_atoms": 0.562, "formation_energy_eV_per_atom": -2.537, "structure_is_by_analogy": true}, {"formula": "OsF6", "space_group": "Pnma", "share_of_atoms": 0.438, "formation_energy_eV_per_atom": -1.898}], "energy_above_that_mixture_meV_per_atom": -169}, "notes_on_the_results": {"notes": ["The lowest orders that were compared lie within 1 meV per magnetic atom of each other, so in this method the crystal would order only below about 10 K, if at all, unless other pairs of spins couple more strongly.", "Another structure of this formula, one built by analogy with a form of CsReF₆, in space group R-3, lies 4 meV per atom below the crystal, which counts as a tie, and its volume is about 4% smaller.", "The relaxed crystal is itself among the listed phases, one built by analogy with a form of CsRuF₆.", "Without a U, the gap in r²SCAN of a compound with moments on an open d shell can be several times too narrow."]}, "run_times": {"relaxation_and_ground_state": ["The learned potential PET-MAD, first guess at the structure, which DFT may not use (8 atoms): 16 s on 4 vCPUs (Intel Xeon).", "r²SCAN single point, 9 runs: from 4 s (8 atoms, 80 k-points, light settings) to 33 s (8 atoms, 350 k-points, spin-polarised) on 4 vCPUs, summing to 1.9 min.", "r²SCAN single point, 3 runs (spin-polarised): from 7 s (16 atoms, 64 k-points, light settings) to 25 s (16 atoms, 175 k-points) on 16 vCPUs (Intel Xeon), summing to 54 s.", "r²SCAN relaxation (8 atoms, 80 k-points, spin-polarised, 5 steps): 10 s on 4 vCPUs (AMD EPYC).", "r²SCAN single point with band energies, 2 runs (16 atoms, 175 k-points, spin-polarised): 13 s (bands at 40 k-points) and 18 s (bands at 44 k-points) on 16 vCPUs (AMD EPYC).", "r²SCAN single point with band energies (16 atoms, 3×3×3 k-mesh, bands at 8 k-points, spin-polarised): 11 s on 4 vCPUs (Intel Xeon).", "r²SCAN+SOC single point with band energies, 2 runs (16 atoms, 3×3×3 k-mesh): 7 s (with a search for the band edges over many further k-points) and 10 s (bands at 8 k-points) on 16 vCPUs (AMD EPYC).", "Together these used 37 vCPU-minutes."]}}